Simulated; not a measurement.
{"formula": "Ti3Si", "space_group": "Pmmn", "property": "electric field gradients and quadrupole couplings", "method": {"name": "r²SCAN", "program": "dft", "known_error": "In our tests on 74 crystals, 83 quadrupole couplings of various elements lay typically 10% from the measured ones, and within 25% four times in five, though small ones can be far off."}, "notes": ["The gradients are for atoms at rest. Vzz is the tensor's principal value of largest size. A coupling is the size of eQVzz/h, for the isotope's tabulated quadrupole moment Q (Stone, IAEA, INDC(NDS)-0833, 2021). A site's number counts its element's sites in the structure's order."], "caution": "Some of these results are doubtful; see the notes after them.", "structure": {"origin_choice": 2, "cell": {"a": 4.475, "b": 5.398, "c": 5.113}, "sites": [["Ti", "2a", 0.25, 0.25, 0.1188], ["Ti", "4e", 0.25, 0.0029, 0.6495], ["Si", "2b", 0.25, 0.75, 0.1745]], "relaxed_in": "r²SCAN", "starting_structure": "a calculated one from the Open Quantum Materials Database"}, "values": {"sites": {"Ti1": {"Vzz_1e21_V_per_m2": -5.1, "asymmetry": 0.21, "Vzz_axis": "along c", "isotope": "49Ti", "quadrupole_coupling_size_MHz": 30.5, "highest_NQR_line_MHz": 6.5}, "Ti2": {"Vzz_1e21_V_per_m2": -1.64, "asymmetry": 1.0, "isotope": "49Ti", "quadrupole_coupling_size_MHz": 9.81, "highest_NQR_line_MHz": 1.88}, "Si": {"Vzz_1e21_V_per_m2": -1.65, "asymmetry": 0.88}}}, "ground_state": {"method": "r²SCAN", "program": "dft", "energy_above_hull_meV_per_atom": 56, "magnetic_order": "none"}, "notes_on_the_results": {"notes": ["At Si, a coarser mesh of k-points may change the gradient by up to a quarter, or by 0.04 × 10²¹ V/m² where it is small.", "Where the asymmetry is near 1, Vzz's sign and axis say little.", "The remaining notes are on the crystal's structure and ground state.", "Another structure of this formula, one from the Materials Project in space group P4_2/n, lies 48 meV per atom below the crystal."]}, "run_times": {"this_property": ["r²SCAN single point with electric field gradients, 2 runs (8 atoms): 6 s (1,440 k-points) and 15 s (3,146 k-points) on 16 vCPUs (AMD EPYC)."]}}